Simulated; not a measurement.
{"formula": "MgInTiS4", "space_group": "Imma", "property": "refractive index and optical absorption", "method": {"name": "r²SCAN by independent particles, moved to HSE06's gap, without excitons, local fields, phonons or spin–orbit coupling", "program": "dft", "known_error": "We have no test on magnets, and in our tests on 54 other crystals with direct gaps over 1.2 eV, it missed the refractive index measured below the gap by 3% on average."}, "notes": ["Spin–orbit coupling, which is left out, may change the gap and this spectrum.", "HSE06 can hold up moments and open a false gap in a compound that is really a metal, as many with one d electron or a mixed valence are.", "The onsets share the error of HSE06's gap. In our tests on 44 magnetic insulators of 3d metals, HSE06 missed the measured gap, mostly an edge of absorption, by 0.7 eV on average, and was usually too wide.", "Coordinates of k are in the reciprocal axes of the conventional cell.", "The remaining notes are on the crystal's structure and ground state.", "r²SCAN can choose the wrong magnetic order, or give one to a crystal that really has none."], "caution": "Some of these results are doubtful; see the notes after them.", "values": {"refractive_index_at_long_wavelengths": 2.53, "electronic_permittivity": 6.4, "refractive_index_at_589_nm": 2.9, "refractive_index_at_589_nm_by_polarisation": {"along a": 2.74, "along b": 2.76, "along c": 3.18}, "birefringence_at_long_wavelengths": 0.106, "birefringence_at_589_nm": 0.441, "abbe_number": null, "onset_of_direct_absorption_at_1_per_μm_eV": 1.82, "onset_above_band_gap_eV": 0.18, "onset_of_direct_absorption_at_10_per_μm_eV": 1.85, "direct_absorption_at_589_nm_per_μm": 19, "efficiency_of_an_ideal_solar_cell_0.5_μm_thick_by_direct_absorption_percent": 23.0}, "structure": {"cell": {"a": 7.332, "b": 7.536, "c": 10.797}, "sites": [["Mg", "4e", 0, 0.25, 0.6259], ["In", "4a", 0, 0, 0], ["Ti", "4c", 0.25, 0.25, 0.25], ["S", "8h", 0, 0.0204, 0.2463], ["S", "8i", 0.2427, 0.25, 0.0171]], "relaxed_in": "r²SCAN", "starting_structure": "a calculated one from the Materials Project"}, "ground_state": {"method": "r²SCAN", "program": "dft", "energy_above_hull_meV_per_atom": 55, "magnetic_order": "antiferromagnetic"}, "notes_on_the_results": {"notes": ["Every transition is moved up by 1.36 eV, which makes the least direct gap 1.82 eV, as in HSE06. The band gap in HSE06 is 1.64 eV, and without phonons nothing is absorbed between the two.", "The transition across r²SCAN's least direct gap, at a point near k = (0, 0.22, 1), is weak: its Kane energy 2|p|²/m is 0.03 eV, as a mean over polarisations (0.00 along a, 0.08 along b and 0.00 along c). No transition at that point up to 3.0 eV higher has a mean Kane energy of 1 eV. But absorption is strong just above that gap, so the transition across the least direct gap doesn't describe the edge.", "Up to 9 eV, the mean ε₂, smoothed by 0.1 eV, has peaks of 4.1 at 2.1 eV, 3.9 at 4.3 eV and 9.0 at 7.5 eV.", "Light of 589 nm lies above the direct gap, so the index there is the real part of a complex one, which we haven't tested and which can change fast with the wavelength. The mean index doesn't rise from 656 nm to 486, where it is 3.03 and 2.54, so it has no Abbe number.", "Sunlight (AM1.5G) offers 24.2 mA/cm² above the band gap of 1.64 eV, of which a film 500 nm thick on a mirror, with no reflection at its front, absorbs 18.7 by direct transitions. With only the radiative loss of a perfect absorber with that gap, a film's efficiency would be 23.0%. That is as uncertain as the absorption near the edge.", "The shift exceeds the gap that it corrects, so the strength of the absorption near the edge is uncertain. Where that absorption is strong, the index is uncertain too, even at long wavelengths. In a magnet one shift for all transitions is crude, and those within an ion's own shell, which colour many such crystals, are missing.", "The remaining notes are on the crystal's structure and ground state.", "Calculated moments can open a gap as narrow as this crystal's in one that is really a metal, as r²SCAN's do in TaSe₂, though a real gap may also be wider."]}, "run_times": {"this_property": ["HSE06 single point with band energies (14 atoms, 3×3×3 k-mesh, bands at 8 k-points, spin-polarised): 43 s on 16 vCPUs (AMD EPYC).", "r²SCAN single point with independent-particle optics (14 atoms, 5×5×5 k-mesh, 126 bands, k·p interpolation between the k-points, spin-polarised): 53 s on 16 vCPUs (AMD EPYC).", "r²SCAN single point with independent-particle optics (14 atoms, 5×5×5 k-mesh, 1 k-point for the optics, 28 empty bands, spin-polarised): 37 s on 16 vCPUs (AMD EPYC).", "Together these used 35 vCPU-minutes."]}}